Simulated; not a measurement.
{"formula": "BaIn2O4", "space_group": "P2_1/c", "property": "large polarons", "method": {"name": "r²SCAN, by Fröhlich's model and Feynman's solution of it, from the band masses, the Born charges and the vibrations at Γ", "program": "dft", "known_error": "In our tests on six simple semiconductors and halides, the electrons' coupling lay within 20% of the value that follows from measurements in five (listed by Devreese, arXiv:cond-mat/0004497) and was half of it in CuCl (whose measured phonon we took from memory), and holes, edges of d or f bands and compounds of Pb, Bi or Po weren't tested."}, "notes": ["Spin–orbit coupling is left out. Where an edge is made of the levels of In, other than s levels, it can change that carrier's mass severalfold, and the other values change with the mass.", "Masses are in electron masses, at the polar phonons' energy from each band edge, and α is the Fröhlich coupling. The model leaves out short-range forces, which can trap a carrier whatever its α.", "The remaining notes are on the crystal's structure and ground state.", "The gap of an oxide of Zn, Cd, In or tetravalent Sn in r²SCAN is often half the real one."], "caution": "The crystal's structure or ground state is in some doubt; see the notes after the results.", "structure": {"cell": {"a": 10.424, "b": 5.847, "c": 14.478, "beta": 110.06}, "sites": [["Ba", "4e", 0.0799, 0.2438, 0.4384], ["Ba", "4e", 0.2461, 0.7436, 0.3092], ["In", "4e", 0.0821, 0.2433, 0.1864], ["In", "4e", 0.2729, 0.7496, 0.5701], ["In", "4e", 0.3784, 0.2457, 0.6929], ["In", "4e", 0.4445, 0.2462, 0.4462], ["O", "4e", 0.0089, 0.0175, 0.2677], ["O", "4e", 0.0914, 0.6948, 0.4463], ["O", "4e", 0.1881, 0.0419, 0.6149], ["O", "4e", 0.2155, 0.5069, 0.6543], ["O", "4e", 0.2833, 0.2025, 0.8168], ["O", "4e", 0.367, 0.5755, 0.9803], ["O", "4e", 0.419, 0.0523, 0.065], ["O", "4e", 0.4614, 0.5958, 0.1917]], "relaxed_in": "r²SCAN", "starting_structure": "a calculated one from the Materials Project"}, "values": {"electron_frohlich_coupling": 1.71, "electron_polaron_binding_meV": 84, "electron_polaron_mass_m_e": 0.39, "hole_frohlich_coupling": null, "hole_polaron_binding_meV": null, "hole_polaron_mass_m_e": null, "mean_longitudinal_polar_phonon_meV": 48}, "ground_state": {"method": "r²SCAN", "program": "dft", "energy_above_hull_meV_per_atom": 20, "magnetic_order": "none"}, "notes_on_the_results": {"notes": ["ε∞ is 4.36 and ε₀ is 21.7, and 1/ε∞ − 1/ε₀, as a mean over directions, is 0.181. The longitudinal polar modes that screen most lie between 18 and 80 meV. One mean stands for them only roughly.", "Electrons, at Γ: the conductivity mass is 0.29, and α uses ⟨√m⟩² = 0.29. Summed over the polar modes, α is 1.71, and with a mean phonon of 48 meV the length √(ħ/2mω) is 16.7 Å. The polaron is bound by 83.8 meV, and its mass is 0.39.", "Holes, at Γ: their bands are flat in some direction, so they have no mass, and the model doesn't apply.", "The remaining notes are on the crystal's structure and ground state.", "The crystal lies 20 meV per atom above another structure of this formula, one from OQMD in space group P2_1/m."]}, "run_times": {"this_property": ["r²SCAN DFPT Γ-point phonons, permittivity and Born charges with their ground state (56 atoms, 18 k-points, further k-points of its own for the field's response): 10 min on 16 vCPUs (AMD EPYC).", "r²SCAN single point with band energies, 3 runs (56 atoms, 12 k-points): from 16 s (bands at 17 k-points) to 75 s (bands at 105 k-points) on 16 vCPUs, summing to 2.0 min.", "Together these used 3.3 vCPU-hours."]}}